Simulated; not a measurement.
{"formula": "ZrIn3", "space_group": "I4/mmm", "property": "electric field gradients and quadrupole couplings", "method": {"name": "r²SCAN", "program": "our DFT code", "known_error": "In our tests on 74 crystals, 83 quadrupole couplings of various elements lay typically 10% from the measured ones, and within 25% four times in five, though small ones can be far off."}, "notes": ["The gradients are for atoms at rest. Vzz is the tensor's principal value of largest size. A coupling is the size of eQVzz/h, for the isotope's tabulated quadrupole moment Q (Stone, IAEA, INDC(NDS)-0833, 2021). A site's number counts its element's sites in the structure's order.", "Spin–orbit coupling is left out, which can move the gradients at and beside In. In our tests it moved some heavy elements' by next to nothing, and Bi's in Bi₂Se₃ by over half."], "caution": "Some of these results are doubtful; see the notes after them.", "structure": {"cell": {"a": 4.255, "c": 9.888}, "sites": [["Zr", "2a", 0, 0, 0], ["In", "2b", 0, 0, 0.5], ["In", "4d", 0, 0.5, 0.25]], "relaxed_in": "r²SCAN", "starting_structure": "a calculated one from the Materials Project"}, "values": {"sites": {"Zr": {"Vzz_1e21_V_per_m2": -2.05, "asymmetry": 0.0, "isotope": "91Zr", "quadrupole_coupling_size_MHz": 8.72, "highest_NQR_line_MHz": 2.62}, "In1": {"Vzz_1e21_V_per_m2": 19.2, "asymmetry": 0.0, "Vzz_axis": "along c", "isotope": "115In", "quadrupole_coupling_size_MHz": 358, "highest_NQR_line_MHz": 59.6}, "In2": {"Vzz_1e21_V_per_m2": -5.43, "asymmetry": 0.0, "Vzz_axis": "along c", "isotope": "115In", "quadrupole_coupling_size_MHz": 101, "highest_NQR_line_MHz": 16.9}}}, "ground_state": {"method": "r²SCAN", "program": "our DFT code", "energy_above_hull_meV_per_atom": 0, "magnetic_order": "none"}, "notes_on_the_results": {"notes": ["By Löwdin's projections, In1's p orbital along the axis of Vzz holds 0.50 electrons, and the two across it 0.75 each on average; In2's p orbital along the axis of Vzz holds 0.78 electrons, and the two across it 0.68 each on average. These counts move charge from anions to cations, so they compare only between sites with like neighbours, and to about 0.03 electron. They can explain a change of tens of percent in a gradient, but no smaller one.", "At Zr, a coarser mesh of k-points may change the gradient by up to a quarter, or by 0.04 × 10²¹ V/m² where it is small.", "The remaining notes are on the crystal's structure and ground state.", "Only estimates put some other structures of this formula higher, so one may still be lower. They rest partly on a stored DFT result in ABINIT's r²SCAN, shifted by a fit to the scale of our DFT code's r²SCAN, and partly on a structure that a learned potential relaxed, and DFT didn't."]}, "run_times": {"this_property": ["Our DFT code, r²SCAN single point with electric field gradients (4 atoms, 12,348 k-points): 17 s on 16 vCPUs (AMD EPYC).", "Our DFT code, r²SCAN single point with electric field gradients (4 atoms, 4,500 k-points): 23 s on 4 vCPUs (Intel Xeon).", "Our DFT code, r²SCAN single point (4 atoms, 3,087 k-points): 16 s on 4 vCPUs (AMD EPYC).", "Together these used 7.1 vCPU-minutes."]}}